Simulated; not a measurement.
{"formula": "SrNb2O6", "space_group": "C2/m", "property": "electronic permittivity and Born charges", "method": {"name": "HSE06 perturbation theory, with the ions held, on the structure from r²SCAN", "program": "dft", "known_error": "In our tests of HSE06 on 19 crystals without moments, the electronic permittivity was typically 2% from the measured one, and at worst 35% too low."}, "notes": ["The indices and the reflectance, at normal incidence, hold well below the gap and above the vibrations, and the polarisability is by Clausius and Mossotti's relation. A single permittivity is a mean over directions, and the single index and the reflectance follow from the mean electronic permittivity. The principal indices are listed lowest first, and the birefringence is their spread.", "Tensors have x along a and y in the plane of a and b, and a Born tensor is that of the atom at its site's listed position, with a row for each direction of the field. An element's sites are numbered in the structure's order.", "The structure's stability wasn't tested in HSE06.", "The remaining notes are on the crystal's structure and ground state.", "In a wide-gap oxide of Ti, V, Nb, Ta, Mo or W, the gap in r²SCAN is typically 0 to 15% below the measured edge of absorption, by our tests."], "structure": {"cell": {"a": 9.989, "b": 3.868, "c": 7.539, "beta": 114.58}, "sites": [["Sr", "2a", 0, 0, 0], ["Nb", "4i", 0.1776, 0, 0.6214], ["O", "4i", 0.0153, 0, 0.6775], ["O", "4i", 0.3, 0, 0.4342], ["O", "4i", 0.3266, 0, 0.8626]], "relaxed_in": "r²SCAN", "starting_structure": "a calculated one from the Alexandria database"}, "values": {"electronic_permittivity": 3.65, "refractive_index": 1.91, "principal_refractive_indices": [1.808, 1.938, 1.984], "birefringence": 0.176, "reflectance_below_the_gap": 0.098, "electronic_polarisability_Å3_per_formula_unit": 14.8, "electronic_permittivity_tensor": [[3.83, 0, 0.25], [0, 3.75, 0], [0.25, 0, 3.38]], "born_charges_e": [{"site": "Sr", "mean": 2.79, "tensor": [[2.65, 0, -0.25], [0, 2.45, 0], [0.39, 0, 3.26]]}, {"site": "Nb", "mean": 5.53, "tensor": [[6.03, 0, 1.02], [0, 6.19, 0], [0.53, 0, 4.37]]}, {"site": "O1", "mean": -2.15, "tensor": [[-3.67, 0, -0.12], [0, -1.01, 0], [-0.15, 0, -1.78]]}, {"site": "O2", "mean": -2.65, "tensor": [[-1.92, 0, 0.53], [0, -4.84, 0], [0.57, 0, -1.18]]}, {"site": "O3", "mean": -2.13, "tensor": [[-1.76, 0, -1.31], [0, -1.57, 0], [-1.14, 0, -3.04]]}]}, "ground_state": {"method": "r²SCAN", "program": "dft", "energy_above_hull_meV_per_atom": 23, "magnetic_order": "none"}, "notes_on_the_results": {"notes": ["The remaining notes are on the crystal's structure and ground state.", "The crystal lies 23 meV per atom above another structure of this formula, a measured one (COD 1530911) in space group P2_1/c."]}, "run_times": {"this_property": ["HSE06 single point (9 atoms, 24 k-points): 9 s on 16 vCPUs (AMD EPYC).", "HSE06 DFPT permittivity and Born charges with their ground state, 2 runs (9 atoms): 5.3 min (24 k-points) and 5.8 min (81 k-points) on 16 vCPUs (AMD EPYC).", "Together these used 3.0 vCPU-hours."]}}